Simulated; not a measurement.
{"material": "A free film of polar orthorhombic (Pca2₁) Hf0.5Zr0.5O2 with (011) faces, 8 layers of cations thick, at its crystal's own lattice, with 2 × (O replaced by 2 F) on each face of the cell", "series": ["A free film of polar orthorhombic (Pca2₁) Hf0.5Zr0.5O2 with (011) faces, 8 layers of cations thick, at its crystal's own lattice, with both faces ended alike. What changes is the ending.", "A free film of a compound in the phase polar orthorhombic (Pca2₁) with (011) faces, 8 layers of cations thick, at its crystal's own lattice, with 2 × (O replaced by 2 F) on each face of the cell. What changes is the compound.", "A free film of Hf0.5Zr0.5O2 with faces that come from the fluorite cube's {110}, 8 layers of cations thick, at its crystal's own lattice, with 2 × (O replaced by 2 F) on each face of the cell. What changes is the phase and its face.", "A free film of polar orthorhombic (Pca2₁) Hf0.5Zr0.5O2 with (011) faces, 8 layers of cations thick, at its crystal's own lattice, with n × (O replaced by 2 F) on each face of the cell. What changes is the number n."], "method": "Plane-wave PAW DFT in VASP 6.6.1, with static nuclei and a 600 eV cutoff, on a neutral periodic film of Zr8Hf8O28F8 with 14 Å of vacuum and a dipole correction. It was cut from the crystal's r²SCAN+rVV10 structure (indexed on a cell of 5.248, 5.039 and 5.061 Å at 90.0°, 90.2° and 90.0°), with a face of 5.248 × 7.142 Å at 89.9°. Hf and Zr fill alternate planes, which cross the film. Energies are on a 2×1 k-mesh that is shifted off Γ. Levels are on a 2×2 one with Γ, which can miss a band's edge, and so are HSE06's energies, as differences from r²SCAN+rVV10's. One-shot HSE06 is HSE06's energy and levels on r²SCAN+rVV10's orbitals, without self-consistency. There is no vibrational energy, substrate or electrode. The learned potential PET-MAD, with an electrostatic term of ours, relaxed 1457 arrangements of a face on 2 cuts of the crystal, with the inside held, and then 45 whole films. It also relaxed 2 starts made from the forms that like films take at another thickness or strain, in a smaller cell or in a like compound, or from its own with Hf and Zr exchanged. With steps from PET-MAD, r²SCAN+rVV10 relaxed 5 structures, and this is the lowest that keeps the phase. The others ended +0.00, +0.15, +0.19 and +0.28 eV from it. No larger cell was searched, and no other phase unless this film or a like one fell into it. Every atom was free, with no symmetry. The other functionals' values are single points on that structure and on its crystal's. By our own marks, a film keeps its phase if at most a twentieth of its middle layers' bonds break, as few are new, and as vectors they lie within 0.35 Å of the crystal's on average. A bond that moves by over 1.2 Å counts as broken.", "known_errors": ["We have no measured energy for this sort of ending.", "The crystals' ionisation energies in HSE06, one-shot or self-consistent, against 9 from photoemission on oxides and GaN: 7% off on average (our mark is 10%), and 3 are too large in size; the changes between them are 71% off (mark 50%), and 24 of 27 go the right way. This missed our marks.", "A search with twice the effort, from another seed, found a lower form, by over 0.02 J/m², in 3 of 34 films with an ending or moved ions that keep their phase. The largest gain was 0.09 J/m², or 8% of their mean surface energy.", "The records give the forms so found, but a film with no such start may have missed as much.", "In PBEsol, Quantum ESPRESSO's energies for each area differ from VASP's by 1.1% on average, in 82 of our bare films.", "On average over the 306 of our bare Hf0.5Zr0.5O2 films that had both, one-shot HSE06 differs from self-consistent HSE06 by 0.2% in the energy for each area, +0.05 eV (+0.6%) in the ionisation energy and +0.13 eV (+2.4%) in the gap."], "doubts": ["Some of these results are doubtful; see the notes after them."], "thickness_at_the_crystal's_density_nm": 1.43, "r²SCAN+rVV10_phase": "Of the 81 bonds that its middle has as cut, it has broken 0, and it has made 1 new. As vectors they lie 0.16 Å from the crystal's. The coordination there is 6.5. So it keeps its phase.", "energies": {"about": "The film's energy over that of its crystal and the gases, for the area of its two faces, so it's their mean. The cell takes up 8 HF and gives off 4 H2O, as free molecules at 0 K.", "excess_energy_J_per_m2": {"r²SCAN+rVV10": -0.115, "r²SCAN": -0.323, "PBEsol": -0.237, "LDA": -0.211, "one-shot HSE06": -0.325}, "the_compound's_usual_phase": "monoclinic (P2₁/c)", "the_film's_energy_over_that_phase's_crystal_and_the_gases_meV_per_cation": {"r²SCAN+rVV10": 5.2, "r²SCAN": -39.9, "PBEsol": -14.1, "LDA": -18.4, "one-shot HSE06": -29.0}, "its_own_crystal's_part_of_that_meV_per_cation": {"r²SCAN+rVV10": 38.7, "r²SCAN": 54.6, "PBEsol": 55.2, "LDA": 43.3, "one-shot HSE06": 66.1}, "coverage": "5.34 × (O replaced by 2 F) per nm²", "energy_of_the_change_from_the_bare_film_eV": {"for": "each (O replaced by 2 F)", "r²SCAN+rVV10": -2.514, "r²SCAN": -2.457, "PBEsol": -2.21, "LDA": -2.444, "one-shot HSE06": -2.294, "methods_agree_on_the_sign": "yes"}}, "r²SCAN+rVV10_stress": {"about": "The film's stress beyond its crystal's, as the mean of its two faces. It's positive where a face would shrink, and x is along the cell's first axis.", "excess_stress_N_per_m": {"xx": -1.43, "yy": -1.85, "xy": -0.25}}, "r²SCAN+rVV10_polarisation": {"the_crystal's_bound_charge_by_formal_charges": "0.91 e on each face of the cell (39 μC/cm²), positive on the bottom", "cations'_mean_shift_against_the_anions_along_x_y_and_the_normal_A": {"in_the_crystal": [0.016, 0.204, -0.203], "in_the_film's_middle": [0.017, 0.189, -0.064]}, "about_that_shift": "The film's is the crystal's, plus the mean change in each middle cation's offset from the centre of the 8 anions that are its nearest in the unstrained crystal.", "that_shift_in_the_middle_along_the_crystal's_as_percent_of_it": 62}, "levels_eV": {"the_top's_vacuum_over_the_bottom's": {"r²SCAN+rVV10": 1.66, "r²SCAN": 1.66, "PBEsol": 1.49, "LDA": 1.48}, "about_the_edges": "Against the vacuum beside each face. The film's own edges are its last filled and first empty levels, wherever in the film they lie. The crystal's edges are those of the bulk, placed by the mean potential at the middle layers' cations, so they leave out surface states and confinement.", "the_film's_own_edges": {"r²SCAN+rVV10": {"top": {"ionisation_energy": 9.86, "electron_affinity": 6.47}, "bottom": {"ionisation_energy": 8.19, "electron_affinity": 4.81}, "gap": 3.39}, "one-shot HSE06": {"top": {"ionisation_energy": 10.63, "electron_affinity": 5.98}, "bottom": {"ionisation_energy": 8.97, "electron_affinity": 4.32}, "gap": 4.65}}, "the_crystal's_edges": {"r²SCAN+rVV10": {"top": {"ionisation_energy": 10.48, "electron_affinity": 5.9}, "bottom": {"ionisation_energy": 8.81, "electron_affinity": 4.24}, "gap": 4.58}, "one-shot HSE06": {"top": {"ionisation_energy": 11.23, "electron_affinity": 5.44}, "bottom": {"ionisation_energy": 9.57, "electron_affinity": 3.77}, "gap": 5.79}}, "change_in_the_crystal's_ionisation_energy_from_the_bare_film_as_the_faces'_mean": {"r²SCAN+rVV10": 3.39, "one-shot HSE06": 3.4, "methods_agree_on_the_sign": "yes"}}, "r²SCAN+rVV10_structure": {"about": "Coordinations are Hoppe's effective ones, with their weighted bond lengths. An anion's charge is Bader's, with its hydrogens'. A face's anions are those down to 1.2 Å under its outer layer of cations.", "space_group_within_0.05_A": "P1", "its_cut_leaves_two_like_faces": false, "the_crystal": {"coordination": 6.8, "bond_A": 2.139, "bader_charge_e": 2.67, "anions": ["4 O on 3 cations at 2.11 Å, -1.33 e", "4 O on 4 cations at 2.18 Å, -1.34 e"]}, "layers_of_cations_from_the_top": {"coordination": [5.6, 6.6, 6.5, 6.4, 6.5, 6.5, 6.9, 5.5], "bond_A": [2.054, 2.121, 2.13, 2.122, 2.128, 2.127, 2.126, 2.053], "bader_charge_e": [2.71, 2.69, 2.67, 2.67, 2.67, 2.67, 2.69, 2.69]}, "spacings_between_them_A": [1.764, 1.801, 1.776, 1.821, 1.778, 1.845, 1.667], "their_changes_from_the_crystal's_percent": [-0.7, 0.4, 0.0, 1.5, 0.1, 2.8, -6.2], "each_face's_anions_and_any_foreign_ones_inside": {"top": ["2 F on 1 cation at 1.88 Å, -0.65 e", "2 F on 2 cations at 2.14 Å, -0.77 e", "2 O on 3 cations at 2.07 Å, -1.27 e"], "bottom": ["2 F on 1 cation at 1.89 Å, -0.66 e", "1 F on 2 cations at 2.16 Å, -0.79 e", "1 F on 3 cations at 2.24 Å, -0.77 e", "2 O on 3 cations at 2.09 Å, -1.30 e"]}, "cell_A": [[5.248, 0.0, 0.0], [0.018, 7.142, 0.0], [0.0, 0.0, 30.1]], "fractional_positions": {"F": "0.5742 0.7018 0.7677; 0.5246 0.2115 0.7673; 0.3337 0.9628 0.7119; 0.8307 0.9112 0.7075; 0.6787 0.6403 0.2989; 0.7464 0.2366 0.2838; 0.9275 0.9440 0.2326; 0.9871 0.4901 0.2323", "O": "0.2496 0.4990 0.7075; 0.7284 0.4565 0.6983; 0.1235 0.2186 0.6619; 0.6220 0.1482 0.6481; 0.2048 0.7476 0.6477; 0.7111 0.7188 0.6423; 0.3318 0.4664 0.6014; 0.8388 0.4074 0.5909; 0.2578 0.0030 0.5881; 0.7627 0.9649 0.5809; 0.1289 0.7233 0.5422; 0.6236 0.6561 0.5300; 0.2155 0.2517 0.5282; 0.7137 0.2154 0.5228; 0.3420 0.9681 0.4830; 0.8475 0.9100 0.4701; 0.2709 0.5045 0.4679; 0.7685 0.4692 0.4633; 0.1266 0.2249 0.4255; 0.6180 0.1543 0.4093; 0.2181 0.7524 0.4089; 0.7182 0.7173 0.4027; 0.3237 0.4774 0.3569; 0.8471 0.3951 0.3545; 0.2572 0.0129 0.3532; 0.7554 0.9738 0.3393; 0.1825 0.7447 0.2998; 0.2487 0.2392 0.2904", "Zr": "0.4510 0.2523 0.7067; 0.9569 0.9786 0.6437; 0.4561 0.7414 0.5903; 0.9607 0.4803 0.5289; 0.4640 0.2439 0.4699; 0.9586 0.9875 0.4071; 0.4591 0.7588 0.3518; 0.0318 0.4815 0.2945", "Hf": "0.5137 0.7042 0.7063; 0.0052 0.4933 0.6521; 0.5163 0.2283 0.5859; 0.0183 0.9973 0.5292; 0.5230 0.7295 0.4671; 0.0168 0.4981 0.4119; 0.5214 0.2354 0.3446; 0.0274 0.0062 0.2911"}}, "notes_on_the_results": {"doubts": ["By formal charges, the crystal's polarisation and any moved ions leave over 11 μC/cm² on each face. So its energy and stress include those of the field and the changed polarisation throughout it, and aren't its faces' own.", "The bare film that its change counts from is only metastable, 0.35 J/m² over one that has left the phase, in r²SCAN+rVV10."]}, "run_times": ["a crystal's r²SCAN+rVV10 relaxation in VASP, with steps from PET-MAD, 5 runs (12 to 24 atoms): 246 to 776 s each on 16 vCPUs (AMD EPYC, Intel Xeon).", "a search of the faces with the learned potential PET-MAD, 6 runs (48 to 52 atoms): 246 to 866 s each on 16 vCPUs (AMD EPYC, Intel Xeon).", "a film's r²SCAN+rVV10 relaxation in VASP, with steps from PET-MAD, 11 runs (48 to 52 atoms): 423 to 2,193 s each on 16 vCPUs (AMD EPYC, Intel Xeon).", "relaxations with the learned potential PET-MAD, 4 runs (48 to 52 atoms): 42 to 83 s each on 8 vCPUs (AMD EPYC, Intel Xeon).", "a film's single points in VASP, in r²SCAN+rVV10, r²SCAN, PBEsol and the LDA, with Bader's charges by critic2, 2 runs (48 to 52 atoms): 595 to 693 s each on 16 vCPUs (AMD EPYC, Intel Xeon).", "a film's one-shot HSE06 single point in VASP, after one in r²SCAN+rVV10, 2 runs (48 to 52 atoms): 780 to 908 s each on 16 vCPUs (AMD EPYC).", "a crystal's single points in VASP, in r²SCAN+rVV10, r²SCAN, PBEsol and the LDA, with Bader's charges by critic2 (12 atoms): 135 s on 8 vCPUs (AMD EPYC).", "a crystal's one-shot HSE06 single point in VASP, after one in r²SCAN+rVV10, 3 runs (12 atoms): 174 to 210 s each on 8 vCPUs (AMD EPYC).", "a crystal's single points in VASP, in r²SCAN+rVV10, r²SCAN, PBEsol and the LDA, with Bader's charges by critic2, 2 runs (12 atoms): 169 to 322 s each on 16 vCPUs (AMD EPYC).", "a film's HSE06 single point in VASP, after one in r²SCAN+rVV10 (48 atoms): 4,811 s on 32 vCPUs (AMD EPYC).", "a crystal's HSE06 single point in VASP, after one in r²SCAN+rVV10 (12 atoms): 1,441 s on 32 vCPUs (AMD EPYC).", "a molecule's r²SCAN+rVV10 relaxation in VASP, and its single points in the other functionals, 2 runs (2 to 3 atoms): 457 to 496 s each on 16 vCPUs (AMD EPYC)."]}